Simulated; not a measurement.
{"molecule": "Sn(SiCl3)Cl3", "what": "The cross section and rate for the ionisation of trichloro(trichlorosilyl)tin by electrons, with its polarisability, in the gas", "formula": "Cl6SiSn", "ligands": {"SiCl3": "trichlorosilyl"}, "about": "Each species is calculated as one molecule in vacuum, in its lowest form found. Molecules are chosen to fill series, and some have never been made.", "series": ["The ions of M(SiCl3)Cl3, in the gas", "The ions of SnCl3X, in the gas"], "method": {"structure": "The lowest form found of the neutral, a singlet, from starts that the learned potential OrbMol-v2 proposed. It was relaxed in ωB97X-D3(BJ), in PySCF.", "cross_section": "The binary-encounter-Bethe (BEB) model of Kim and Rudd (Phys. Rev. A 50, 3954), a formula with no fitted constant, on the binding and kinetic energies of Hartree–Fock orbitals from PySCF 2.15.1. Those are in def2-TZVP. The level with the largest share (92%) of the orbital that ωB97X-D3(BJ)'s ion lacks is moved to ωB97M-V's vertical ionisation energy, as is any that lies above that, and the others keep Hartree–Fock's energies, which are often too deep. The rates depend strongly on those levels, so they're rougher than the peak. It's the total over all the ions that a collision gives, but leaves out excitation followed by autoionisation. Orbitals of like energies are listed together. Atoms beyond Ne have that basis uncontracted, and SBKJC core potentials, after Huo and Kim (Chem. Phys. Lett. 319, 576). Ionisation from those cores is left out.", "on_G₀W₀'s_levels": "The same sum, on ωB97X-D3(BJ)'s orbitals in that basis, with their binding energies from PySCF's G₀W₀ (density-fitted, by analytic continuation), and with no level moved. Each estimates a band of the photoelectron spectrum, without spin–orbit coupling, though beyond about 20 eV a real band often breaks up into satellites. Levels that DFT puts deeper than 40 eV only keep DFT's energies, and are marked so. A level's make-up is Löwdin's, in the free atoms' orbitals.", "dipole_and_polarisability": "ωB97M-V without its VV10 term, in PySCF, with all electrons in x2c-TZVPPall and diffuse functions. The polarisability is the electronic part alone, from the dipole in small static fields."}, "checks_against_measurements": ["On 13 measured peak cross sections of main-group molecules (etchants, CO2 and halides of Si, Ga, Ge and Sn), BEB on Hartree–Fock's levels is off by a mean of 1.54 Å² (20.6%), and it misses the limits that were set beforehand (20% in values, 50% in their differences, and 85% of those with the right sign). Its mean signed error is -9.8%, and its largest is 3.71 Å². Its differences between related molecules are 38% off, and 10 of the 11 that are clearly not zero have the right sign. On those 13, BEB on G₀W₀'s levels is off by 22.7%, and misses the limits too. On 7 more (alcohols, oxides of nitrogen and C2H2), which are too few to judge, the two are off by 12.5% and 20.6%, or 16.1% and 19.5% with a rough value for SiMe4.", "The rates, and the cross sections away from the peak, aren't checked.", "On 240 measured photoelectron bands up to 20 eV, of 50 small closed-shell molecules with no metal (matched in order), G₀W₀ is off by a mean of 0.24 eV (1.6%) and at most 1.0 eV, which passes the limit of 3% that was set beforehand. On 58 measured first bands of closed shells, many with heavy atoms, G₀W₀ is off by a mean of 0.15 eV (1.3%) and at most 0.5 eV, which passes the limit of 3% that was set beforehand. Radicals' aren't checked.", "On 16 measured polarisabilities (of hydrides, halides, three metallocenes and OsO4), ωB97M-V is off by a mean of 0.31 Å³ (3.6%), which passes the limit of 6% that was set beforehand, as do its trends. It had no case like this one, so this counts as unchecked."], "vertical_ionisation_energy_eV": {"ωB97M-V": 10.62, "PBE0-D3(BJ)": 10.32, "r²SCAN-D4": 10.08, "B2GP-PLYP-D3(BJ)": 10.54}, "Hartree–Fock_orbitals_[binding_eV,kinetic_eV,electrons]": [[11.5, 21.9, 2, "moved to the ionisation energy"], [12.8, 23.8, 6], [13.3, 22.5, 4], [13.3, 25.0, 2], [13.8, 21.3, 2], [13.8, 24.0, 4], [14.4, 22.8, 4], [14.7, 20.5, 4], [15.7, 18.2, 2], [16.5, 21.6, 4], [18.3, 16.6, 2], [20.4, 14.5, 2], [29.6, 14.6, 4], [30.3, 13.0, 2], [30.9, 14.9, 4], [32.1, 12.4, 2]], "BEB_cross_section_Å²": {"12 eV": 0.196, "15 eV": 1.93, "20 eV": 7.57, "30 eV": 15.4, "50 eV": 21.6, "70 eV": 22.7, "100 eV": 21.8, "200 eV": 16.9, "500 eV": 9.64, "1000 eV": 5.77}, "its_peak": {"eV": 70, "Å²": 22.7}, "BEB_rate_coefficient_for_Maxwellian_electrons_m³_per_s": {"kT = 2 eV": {"value": 2.8e-16, "with_the_methods'_highest_and_lowest_ionisation_energies": [2.8e-16, 3.2e-16]}, "kT = 3 eV": {"value": 3.1e-15, "with_the_methods'_highest_and_lowest_ionisation_energies": [3.1e-15, 3.3e-15]}, "kT = 5 eV": {"value": 2.5e-14, "with_the_methods'_highest_and_lowest_ionisation_energies": [2.5e-14, 2.6e-14]}, "kT = 10 eV": {"value": 1.5e-13, "with_the_methods'_highest_and_lowest_ionisation_energies": [1.5e-13, 1.5e-13]}}, "on_G₀W₀'s_levels": {"G₀W₀_levels_[binding_eV,kinetic_eV,electrons,make-up]": [[10.9, 22.7, 2, "72% Cl 3p"], [12.0, 24.1, 6, "99% Cl 3p"], [12.4, 22.6, 4, "99% Cl 3p"], [12.5, 25.3, 2, "100% Cl 3p"], [12.9, 21.2, 2, "88% Cl 3p"], [12.9, 24.2, 4, "98% Cl 3p"], [13.5, 23.0, 4, "98% Cl 3p"], [13.8, 20.5, 4, "82% Cl 3p"], [14.7, 17.8, 2, "66% Cl 3p, 20% Si 3p"], [15.4, 21.5, 4, "78% Cl 3p"], [17.0, 16.7, 2, "54% Cl 3p, 22% Sn 5s"], [18.7, 14.3, 2, "37% Cl 3p, 23% Si 3s"], [25.0, 14.7, 4, "89% Cl 3s"], [25.7, 12.8, 2, "80% Cl 3s"], [26.1, 15.0, 4, "84% Cl 3s"], [27.2, 12.2, 2, "73% Cl 3s"]], "BEB_cross_section_Å²": {"12 eV": 0.145, "15 eV": 3.09, "20 eV": 9.63, "30 eV": 18.3, "50 eV": 24.8, "70 eV": 25.7, "100 eV": 24.5, "200 eV": 18.7, "500 eV": 10.6, "1000 eV": 6.3}, "its_peak": {"eV": 68, "Å²": 25.8}, "BEB_rate_coefficient_for_Maxwellian_electrons_m³_per_s": {"kT = 2 eV": 4e-16, "kT = 3 eV": 4.2e-15, "kT = 5 eV": 3.2e-14, "kT = 10 eV": 1.8e-13}, "agreement": "Its first level, at 10.94 eV, is 3% above ωB97M-V's vertical ionisation energy without its spin–orbit shift. Its peak is 13% above that on Hartree–Fock's levels, and its rate at kT = 3 eV is 35% above theirs."}, "in_ωB97M-V": {"dipole_moment_D": 2.37, "mean_polarisability_Å³": 21.9}, "atoms_in_ωB97X-D3(BJ)_Å": "Sn 0.000 0.000 0.000; Cl -2.704 -2.523 -0.058; Si -1.496 -1.532 -1.338; Cl -0.332 -2.829 -2.360; Cl -2.588 -0.406 -2.612; Cl -1.212 1.522 1.218; Cl 1.295 -1.174 1.488; Cl 1.424 1.194 -1.347", "run_times": ["ωB97X-D3(BJ) relaxations of a neutral species, with its vibrations, and its single points in four functionals and with spin–orbit coupling, and its ions at that structure, its Hartree–Fock orbitals and its dipole in small fields, in PySCF (8 atoms): 1,064 s on 8 vCPUs (AMD EPYC).", "ωB97X-D3(BJ) single points of a neutral and its cation, with the neutral's Hartree–Fock orbitals and G0W0 levels, in PySCF (8 atoms): 254 s on 8 vCPUs (AMD EPYC)."]}